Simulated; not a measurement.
{"formula": "SrAs2O6", "space_group": "P-31m", "property": "point defect", "of": {"defect": "interstitial H"}, "method": {"name": "HSE06 supercell at one k-point, with the atoms held where r²SCAN left them after a search in PBEsol, and corrected for its size", "program": "VASP 6.6.1, with our DFT code for the band gap and the permittivities, and pydefect 0.10.1 for the correction"}, "notes": ["Charges from +1 to −1 were calculated, in a supercell of 72 atoms whose images lie 9.7 Å apart. There, at one mean-value k-point, away from Γ, VASP relaxed ten defect structures with PBEsol, and then, with r²SCAN, the best at each charge that the defect held. A relaxation stops, often at its first step in the second functional, once it is predicted to gain under 4 meV more in the first or 8 meV in the second, and that gain is counted. One that runs out of steps may have up to 50 meV left. The size correction (after Kumagai and Oba) uses a static permittivity of 6.9 to 11.0 by axis.", "Only its likeliest places were calculated, so a lower one may have been missed. Only the nearest neighbours are listed, so longer bonds may be left out.", "The remaining notes are on the crystal's structure and ground state.", "The gap in r²SCAN is typically 20 to 30% too narrow, by our tests."], "caution": "Some of these results are doubtful; see the notes after them.", "structure": {"cell": {"a": 4.871, "c": 5.461}, "sites": [["Sr", "1a", 0, 0, 0], ["As", "2d", "1/3", "2/3", 0.5], ["O", "6k", 0.3829, 0, 0.31]], "relaxed_in": "r²SCAN", "starting_structure": "a calculated one from the Materials Project"}, "values": {"host_band_gap_eV": 5.59, "stable_charges": [1, -1], "transition_levels": [{"charges": "+1/-1", "above_valence_band_eV": 4.66, "below_conduction_band_eV": 0.94}]}, "ground_state": {"method": "r²SCAN", "program": "our DFT code", "energy_above_hull_meV_per_atom": 0, "magnetic_order": "none"}, "notes_on_the_results": {"notes": ["VASP then ran HSE06 on four of the defect's structures and on the perfect cell, with the atoms held. Those are the states that were stable in r²SCAN or might become so, and the hybrid hasn't tested any other charge. The valence-band top is the perfect cell's highest level, moved by r²SCAN's step from its k-point to the true top, and the gap of 5.6 eV is HSE06's by our DFT code.", "As the Fermi level rises through the gap, the defect's charge goes from +1 to −1. (+1/−1) lies 4.66 eV above the valence-band top and 0.94 eV below the conduction-band bottom. It takes more than one electron at once (negative U), and there the charge 0 lies 0.18 eV higher.", "Counting from the valence-band top, the study from r²SCAN's energies, in the same gap, has (+1/−1) at 4.59 eV.", "At a charge of +1, it has 1 O at 0.99 Å. At a charge of −1, it has 1 O at 0.98 Å, and one O atom has moved 0.7 Å towards it.", "In r²SCAN the lowest state at a charge of −1 came from the proton's own structure, and lies 0.07 eV below the best from the other starting structures. From +1 to that state the H stays bonded to O, and one As–O bond lengthens from 2.03 to 2.54 Å.", "HSE06 often makes so wide a gap too narrow, by a few tenths of an eV or, in the widest, by over 2 eV, so levels may lie further from one edge or both than is given, and one just inside the true gap may be missed.", "Another form of this crystal is 1 meV per atom lower, so this one may be unstable to a distortion that this supercell can't hold."], "on_the_method": {"known_error": "This sort of defect wasn't checked systematically, but donors' levels deeper than 0.1 eV were 0.3 eV from measured ones on average, and anion vacancies' 0.5 eV."}}, "run_times": {"this_property": ["Our DFT code, r²SCAN single point (9 atoms, 96 k-points): 3 s on 4 vCPUs (AMD EPYC 9R45).", "Our DFT code, HSE06 single point with band energies (9 atoms, 4×4×4 k-mesh, bands at 5 k-points): 32 s on 16 vCPUs (Intel Xeon).", "Our DFT code, r²SCAN single point with band energies (9 atoms, 6×6×6 k-mesh, bands at 4 k-points): 6 s on 4 vCPUs (Intel Xeon).", "Our DFT code, r²SCAN DFPT Γ-point phonons, permittivity and Born charges with their ground state (9 atoms, 96 k-points, further k-points of its own for the field's response): 12 s on 16 vCPUs (AMD EPYC).", "pydefect, finite-size charge corrections, 14 runs: 2 to 4 s each on 4 vCPUs, summing to 35 s.", "Its runs, timed or not, include those on the perfect crystal, and the semilocal search for the defect's structures."]}}